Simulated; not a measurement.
{"formula": "Sc2O2S", "space_group": "P6_3/mmc", "property": "point defect", "of": {"defect": "O on S's site"}, "method": {"name": "r²SCAN supercell at one k-point, searched from several starting structures in PBEsol, corrected for its size, and set against HSE06's band edges", "program": "VASP 6.6.1, with our DFT code for the band edges and the permittivity, and pydefect 0.10.1 for the correction", "known_error": "This sort of defect wasn't checked systematically, but donors' levels deeper than 0.1 eV were 0.4 eV from measured ones on average, and anion vacancies' 0.6 eV; formation energies were 0.5 eV off for Schottky and Frenkel pairs, nearly all in halides, and a like calculation of neutral oxygen vacancies was 0.8 eV off."}, "notes": ["Charges from +2 to −2 were calculated, in a supercell of 90 atoms whose images lie 10.6 Å apart. There, at one mean-value k-point, away from Γ, VASP relaxed 18 defect structures with PBEsol, and then, with r²SCAN, the best at each charge that the defect held. A relaxation stops, often at its first step in the second functional, once it is predicted to gain under 4 meV more in the first or 8 meV in the second, and that gain is counted. One that runs out of steps may have up to 50 meV left. The size correction (after Kumagai and Oba) uses a static permittivity of 15.2 to 19.6 by axis.", "O₂ is taken as no richer than at 1000 K and 1 bar, and all else is at 0 K.", "An electron that might trap itself beside it wasn't sought. Only the nearest neighbours are listed, so longer bonds may be left out. HSE06 often makes so wide a gap too narrow, by a few tenths of an eV or, in the widest, by over 2 eV, so levels may lie further from one edge or both than is given, and one just inside the true gap may be missed. The edges' error also passes into the formation energies of charged states, and of those with a shallow or localised carrier.", "The remaining notes are on the crystal's structure and ground state.", "The gap in r²SCAN is typically 20 to 30% too narrow, by our tests."], "caution": "Some of these results are doubtful; see the notes after them.", "values": {"host_band_gap_eV": 3.18, "stable_charges": [0], "transition_levels": [], "formation_energy_with_fermi_level_at_valence_band_top_eV": {"0": 1.39}, "formation_energy_with_fermi_level_in_mid_gap_eV": 1.39, "growth_for_these_energies": {"favours_the_defect": "most", "chemical_potentials_from_elements_at_0_K_eV": {"O": -2.6, "S": 0.0}, "in_equilibrium_with": ["solid Sc₂O₃ from the Materials Project"]}, "opposite_growth": {"chemical_potentials_from_elements_at_0_K_eV": {"O": -2.85, "S": 0.0}, "in_equilibrium_with": ["solid Sc₂S₃ from the Materials Project"], "adds_to_formation_energy_eV": 0.25}}, "structure": {"cell": {"a": 3.528, "c": 12.543}, "sites": [["Sc", "4f", "1/3", "2/3", 0.1065], ["O", "4f", "1/3", "2/3", 0.5652], ["S", "2b", 0, 0, 0.25]], "relaxed_in": "r²SCAN", "starting_structure": "a measured one from the Crystallography Open Database"}, "ground_state": {"method": "r²SCAN", "program": "our DFT code", "energy_above_hull_meV_per_atom": 0, "magnetic_order": "none"}, "notes_on_the_results": {"notes": ["Aligned by the mean electrostatic potential, HSE06's valence-band top lies 0.35 eV below r²SCAN's, and its conduction-band bottom 0.47 eV above r²SCAN's, whose gap is 2.36 eV with the supercell's settings. Unless it is said below, a deep level stays put while those edges move, so its depth changes by that edge's shift.", "The defect is neutral at every Fermi level, with no level in the gap.", "At a charge of 0, it has 3 Sc at 2.12 Å and 3 O at 2.65 Å, where S had 6 Sc at 2.72 Å and 6 O at 3.09 Å (of which 3 Sc are now 3.35 Å away and 3 O are now 3.59 Å away), and lies 0.8 Å off the site.", "With the Fermi level at the valence-band top, the formation energy is 4.31 eV at a charge of +2. By these runs that charge is never stable, and in a larger cell the defect may not keep it."]}, "run_times": {"this_property": ["Our DFT code, r²SCAN single point (10 atoms, 98 k-points): 7 s on 4 vCPUs (AMD EPYC).", "Our DFT code, HSE06 single point with band energies (10 atoms, 98 k-points, bands at 1 k-point): 37 s on 16 vCPUs (AMD EPYC).", "Our DFT code, r²SCAN single point with band energies (10 atoms, 192 k-points, bands at 4 k-points): 7 s on 4 vCPUs (AMD EPYC).", "Our DFT code, r²SCAN DFPT Γ-point phonons, permittivity and Born charges with their ground state (10 atoms, 98 k-points, further k-points of its own for the field's response): 21 s on 16 vCPUs (AMD EPYC).", "pydefect, finite-size charge corrections, 20 runs: 2 to 4 s each on 4 vCPUs (AMD EPYC), summing to 48 s.", "Its runs, timed or not, include those on the perfect crystal, and any on an element, but not those behind its hull of competing phases."]}}